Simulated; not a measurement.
{"formula": "Sr2SmCu2GaO7", "space_group": "Ima2", "property": "refractive index and optical absorption", "method": {"name": "r²SCAN by independent particles, moved to HSE06's gap, without excitons, local fields, phonons or spin–orbit coupling", "program": "our DFT code", "known_error": "We have no test on magnets or with 4f electrons held in the core, and in our tests on 54 other crystals with direct gaps over 1.2 eV, it missed the refractive index measured below the gap by 3% on average."}, "notes": ["The onsets share the error of HSE06's gap. In our tests on nine magnetic oxides of copper, HSE06's gap was always wider than the measured one, by 1.4 eV on average.", "Coordinates of k are in the reciprocal axes of the conventional cell.", "The remaining notes are on the crystal's structure and ground state.", "Sm is calculated as trivalent, with its 4f electrons held in the core, so their moment and levels are left out. Its PAW file is pslibrary's, regenerated with an added f projector that was set by agreement with VASP.", "Sm's empty 4f level may really lie below the conduction band, and narrow the gap.", "r²SCAN can choose the wrong magnetic order, or give one to a crystal that really has none."], "caution": "Some of these results are doubtful; see the notes after them.", "structure": {"cell": {"a": 22.964, "b": 5.505, "c": 5.402}, "sites": [["Sr", "8c", 0.1517, 0.0165, 0], ["Sm", "4a", 0, 0, 0.003], ["Cu", "8c", 0.0737, 0.5009, 0.0033], ["Ga", "4b", 0.25, 0.5702, 0.9622], ["O", "4b", 0.25, 0.6208, 0.6146], ["O", "8c", 0.0644, 0.248, 0.2516], ["O", "8c", 0.0668, 0.7508, 0.7543], ["O", "8c", 0.1767, 0.0442, 0.5261]], "relaxed_in": "r²SCAN", "starting_structure": "a calculated one from the Materials Project"}, "values": {"refractive_index_at_long_wavelengths": 2.12, "electronic_permittivity": 4.48, "refractive_index_at_589_nm": 2.24, "refractive_index_at_589_nm_by_polarisation": {"along a": 1.95, "along b": 2.39, "along c": 2.37}, "birefringence_at_long_wavelengths": 0.31, "birefringence_at_589_nm": 0.439, "abbe_number": 9.6, "onset_of_direct_absorption_at_1_per_μm_eV": 3.36, "onset_above_band_gap_eV": 0.63, "onset_of_direct_absorption_at_10_per_μm_eV": 3.49, "direct_absorption_at_589_nm_per_μm": 0, "efficiency_of_an_ideal_solar_cell_0.5_μm_thick_by_direct_absorption_percent": 1.5}, "ground_state": {"method": "r²SCAN", "program": "our DFT code", "energy_above_hull_meV_per_atom": 0, "magnetic_order_without_4f_moments": "antiferromagnetic"}, "notes_on_the_results": {"notes": ["Every transition is moved up by 2.23 eV, which makes the least direct gap 3.35 eV, as in HSE06. The band gap in HSE06 is 2.73 eV, and without phonons nothing is absorbed between the two.", "The transition across r²SCAN's least direct gap, at the zone-boundary point k = (0, 0.5, 0.5), is weak: its Kane energy 2|p|²/m is 0.06 eV, as a mean over polarisations (0.18 along a, 0.00 along b and 0.00 along c). No transition at that point up to 3.0 eV higher has a mean Kane energy of 1 eV.", "The polarisations' onsets lie close together: their spread, from where one reaches 1 per μm to where all do, is 0.03 eV.", "Up to 10 eV, the mean ε₂, smoothed, has peaks of 11 at 3.6 eV and 2.3 at 7.3 eV.", "Sunlight (AM1.5G) offers 3.7 mA/cm² above the band gap of 2.73 eV, of which a film 500 nm thick on a mirror, with no reflection at its front, absorbs 0.7 by direct transitions. With only the radiative loss of a perfect absorber with that gap, a film's efficiency would be 1.5%. With so indirect a gap a real film also absorbs with a phonon's help, as silicon does, and could be far more efficient. That is as uncertain as the absorption near the edge.", "The shift exceeds the gap that it corrects, so the strength of the absorption near the edge is uncertain. Where that absorption is strong, the index is uncertain too, even at long wavelengths. In a magnet one shift for all transitions is crude, and those within an ion's own shell, which colour many such crystals, are missing. The 4f electrons of Sm are held in the core, so every transition from or to them is missing, and the real crystal can absorb light below these onsets.", "The remaining notes are on the crystal's structure and ground state.", "Without a U, the gap in r²SCAN of a compound with moments on an open d shell can be several times too narrow."]}, "run_times": {"this_property": ["Our DFT code, HSE06 single point with band energies (26 atoms, 25 k-points, bands at 5 k-points, spin-polarised): 30 min on 16 vCPUs (AMD EPYC).", "Our DFT code, r²SCAN single point with independent-particle optics, 2 runs (26 atoms, 147 k-points, spin-polarised): 2.4 min (1 k-point for the optics, 64 empty bands) and 65 min (105 empty bands) on 16 vCPUs (AMD EPYC).", "Together these used 26 vCPU-hours."]}}